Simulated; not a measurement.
{"formula": "Rb3NpBr6", "space_group": "P2_1/c", "property": "magnetic ground state among collinear orders", "method": {"name": "r²SCAN+U (U = 1 eV on Np)", "program": "dft", "known_error": "Our tests don't give its error for the magnetic order of a compound of Np or Pu, and it can choose the wrong order, or give one to a crystal that really has none."}, "notes": ["The moments are spins alone, and a site's is that within a sphere whose radius is about 0.4 of its atom's shortest bond.", "The values with spin–orbit coupling rest on a further run, with no atom moved and the spins started along c. All the others leave it out. A small change in an actinide's spin doesn't show that the coupling matters little.", "The moments on neptunium are the spins alone, without the orbital moment, which opposes the spin and is usually as large or larger. The real moments on neptunium, and their order, may be quite different, or they may vanish.", "This is the lowest state found from six collinear starts.", "With spin–orbit coupling a gap in r²SCAN+U is usually too narrow, so it needn't be nearer the real one than the gap without."], "caution": "Some of these results are doubtful; see the notes after them.", "structure": {"cell": {"a": 8.042, "b": 8.775, "c": 14.308, "beta": 125.76}, "sites": [["Rb", "2a", 0, 0, 0], ["Rb", "4e", 0.2794, 0.0821, 0.7462], ["Np", "2d", 0.5, 0, 0.5], ["Br", "4e", 0.1354, 0.0588, 0.2692], ["Br", "4e", 0.2673, 0.6761, 0.0589], ["Br", "4e", 0.4113, 0.2197, 0.0736]], "relaxed_in": "r²SCAN+U (U = 1 eV on Np)", "starting_structure": "a calculated one from the Alexandria database"}, "values": {"magnetic_order": "ferromagnetic", "kind_of_order_is_decided_in_this_method": false, "net_moment_μB_per_formula_unit": 4.0, "magnetisation_T": 0.11, "site_moments_μB": {"Np": 3.78}, "with_spin_orbit": {"sizes_of_spin_moments_μB": {"Np": 3.65}, "net_spin_moment_μB_per_formula_unit": 3.88}, "without_it_on_the_same_k_points": {"sizes_of_spin_moments_μB": {"Np": 3.78}, "net_spin_moment_μB_per_formula_unit": 4.0}}, "ground_state": {"method": "r²SCAN+U", "program": "dft", "energy_above_hull_meV_per_atom": 19}, "notes_on_the_results": {"notes": ["The magnetic order is undecided, since the lowest states are too close to rank with confidence. One of them has opposed spins and no net moment, and the values are for another. The spins lie 8.0 Å or more apart and hardly couple, so they would be paramagnetic at all but the lowest temperatures.", "The electrons with a U may settle in several states, and this is the lowest that a search found in this cell."]}}